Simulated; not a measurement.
{"formula": "NiAs2O6", "space_group": "P-31m", "property": "relaxed structure and formation energy", "method": {"name": "r²SCAN+U (U = 2.4 eV on Ni)", "program": "dft", "known_error": "On oxides and halides with a U in our tests, it missed measured formation enthalpies by 0.03 eV per atom and volumes by 1% on average. Its competing phases and elements may have used any of our builds. Put on one zero, their energies agreed within 0.13 meV per atom in nine of ten, but about one magnetic run in fifty ended in another state."}, "notes": ["A learned potential took the relaxation's first steps, and DFT finished it. No distortion of lower symmetry was looked for, except any that an order of spins or orbitals brings, so the crystal may be unstable against one.", "The hull is built from a list of measured and predicted phases of these elements, in the same method. Most of those were relaxed by a learned potential and then loosely by DFT, which in a few left the potential's cell as it was.", "The energies of the metals with a U, and of O₂, F₂ and Cl₂, each have a shift that is fitted to measured formation enthalpies.", "The formation energy is relative to Ni's fitted energy, black As (not its usual form) and O₂'s fitted energy.", "Its gap is called direct or indirect in the zone of the magnetic cell, which is twice as large as the crystal's primitive cell and folds its bands.", "In our tests on oxides of divalent Mn or Ni, the gap in r²SCAN with a U was mostly too narrow, by up to 1.8 eV.", "r²SCAN+U can choose the wrong magnetic order, or give one to a crystal that really has none."], "structure": {"cell": {"a": 4.774, "c": 4.449}, "sites": [["Ni", "1a", 0, 0, 0], ["As", "2d", "1/3", "2/3", 0.5], ["O", "6k", 0.3621, 0, 0.2737]], "relaxed_in": "r²SCAN+U (U = 2.4 eV on Ni)", "before_relaxation": {"source": "a calculated one from the Materials Project", "space_group": "P-31m", "cell": {"a": 4.776, "c": 4.42}, "sites": [["Ni", "1a", 0, 0, 0], ["As", "2d", "1/3", "2/3", 0.5], ["O", "6k", 0.3612, 0, 0.272]]}}, "values": {"formation_energy_eV_per_atom": -1.415, "energy_above_hull_meV_per_atom": 0, "band_gap_eV": 3.41, "gap_is_direct": false, "least_direct_gap_eV": 3.76, "density_g_per_cm3": 5.76, "volume_Å3_per_atom": 9.76, "magnetic_order": "antiferromagnetic", "kind_of_order_is_decided_in_this_method": true, "net_moment_μB_per_formula_unit": 0.0, "dimensions_of_bonding": 3, "is_polar": false, "nearest_neighbours_Å": {"As–O": 1.83, "Ni–O": 2.11}, "neighbours": {"Ni": "6 O at 2.11 Å [NiO₆ octahedron]", "As": "6 O at 1.83 Å [AsO₆ octahedron, angles 82 to 93°]", "O": "2 As at 1.83 Å (98° apart) and 1 Ni at 2.11 Å"}, "lowest_mixture_of_other_formulas": [{"formula": "As2O5", "space_group": "P2_12_12_1", "share_of_atoms": 0.518, "formation_energy_eV_per_atom": -1.315, "structure_is_from": "the Materials Project"}, {"formula": "Ni3(AsO4)2", "space_group": "Cmce", "share_of_atoms": 0.481, "formation_energy_eV_per_atom": -1.414, "structure_is_from": "the Materials Project"}], "energy_above_that_mixture_meV_per_atom": -52}, "measured": ["The measured magnetic order is antiferromagnetic, with k = (0, 0, 1/2), by neutron diffraction, on a powder, at low temperature (Nakua and Greedan, Journal of Solid State Chemistry, 1995).", "The measured ordered moment of its Ni atoms is 2.11 μB (quoted by Reehuis et al., arXiv:1204.0102, 2012).", "The measured Néel temperature is 30 K (quoted by Reehuis et al., arXiv:1204.0102, 2012).", "A real order can be non-collinear, or repeat over a longer distance than any of the few arrangements that are calculated.", "An ordered moment that is measured by neutrons includes the orbital part, and in an antiferromagnet is lowered by zero-point fluctuations of the spins, while a calculated one is the spin within a sphere."], "notes_on_the_results": {"notes": ["Through its 6 O, Ni shares corners with 12 As. Through its 6 O, As shares edges with 3 As, and corners with 6 Ni.", "Learned potentials relaxed some other structures of this formula and put them higher, and DFT didn't calculate them. The nearest is in space group P4_2/mnm, and is estimated to lie about 75 meV per atom higher.", "The relaxed crystal is itself among the listed phases, one from the Materials Project, and the Materials Project or the COD lists a sample in its space group.", "Occupations of the d shells' natural orbitals, out of 1 for each spin, with U = 2.4 eV on Ni: Ni, majority 1.00 × 3, 0.99 × 2 and minority 1.00 × 3, 0.11 × 2."]}, "run_times": {"relaxation_and_ground_state": ["r²SCAN+U single point, 10 runs: from 5 s (9 atoms, 5×5×5 k-mesh, light settings) to 15 s (9 atoms, 640 k-points, spin-polarised) on 4 vCPUs (AMD EPYC), summing to 89 s.", "r²SCAN+U single point, 5 runs (spin-polarised): from 6 s (18 atoms, 90 k-points, light settings) to 11 s (36 atoms, 48 k-points, light settings) on 16 vCPUs (AMD EPYC), summing to 42 s.", "r²SCAN+U relaxation (9 atoms, 5×5×5 k-mesh, spin-polarised, 6 steps): 14 s on 4 vCPUs (AMD EPYC).", "r²SCAN+U single point with band energies, 2 runs (18 atoms, 320 k-points, spin-polarised): 9 s (bands at 9 k-points) and 11 s (bands at 69 k-points) on 16 vCPUs (AMD EPYC).", "Together these used 23 vCPU-minutes."]}}